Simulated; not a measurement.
{"material": "monolayer ZrSe₃ on Ru(0001)", "family": "contacts to monolayer semiconductors", "design": {"channel": "ZrSe3", "contact": "Ru", "face": null}, "system": "monolayer ZrSe₃ on Ru(0001)", "channel": "ZrSe₃", "contact": "Ru", "contact_structure": "hcp", "contact_face": "(0001)", "method": "One unstrained sheet on a slab of the contact, relaxed in r²SCAN+rVV10 by our DFT code, with 0.1 eV of Gaussian smearing, from a structure that the learned potential PET-MAD had chosen and relaxed. The free sheet's HSE06 band edges, with spin–orbit shifts from r²SCAN in VASP, are placed by the electrostatic potential at the sheet's innermost atoms. The values are the cells' weighted mean.", "check_against_measurements": {"summary": "Against published spectra of 18 monolayers on clean conductors (such as those of Bruix et al.), hole barriers were 0.20 eV off (root mean square, and 0.64 at worst), and the change from one channel to another 0.13 eV off, while three monolayer transistors' electron barriers (Xing et al. and Liu et al.) were 0.16 to 0.63 eV under the calculated ones. The change from one contact to another is much less sure: in those spectra it was 0.23 eV off, no better than predicting no change (0.20), and in devices, mostly of thicker flakes that were calculated as one sheet, it was 0.34 eV off against 0.42, a gain that rests on one laboratory's series, with only 5 of 14 large calculated changes measured at half their size or more. One more measured contact gave no result, as its relaxation didn't settle. A later comparison, with one spectrum each of MoSSe, WSSe, PtTe₂, phosphorene, arsenene and PbI₂ (such as that of Sakano et al.), was worse: their hole barriers were 0.38 eV off (0.73 for phosphorene), and a change of channel 0.41 eV, against 0.73 for predicting none. Beyond those, only the dichalcogenides of Mo and W, PtSe₂, InSe and GaSe were compared. The other properties, the metallic compounds and most of the other contacts weren't.", "properties": {"electron barrier": {"bar": "missed, with an error of 0.23 eV in a change of contact in spectra, against 0.20 for predicting no change, though it met the bar in devices and, over all the spectra, for a change of channel", "least_change_taken_as_resolved": "0.45 eV"}, "hole barrier": {"bar": "missed, with an error of 0.23 eV in a change of contact in spectra, against 0.20 for predicting no change, though it met the bar in devices and, over all the spectra, for a change of channel", "least_change_taken_as_resolved": "0.45 eV"}}, "failed": {"a barrier's change between two contacts, against spectra": "an error in a change of 0.23 eV, against a bar of 0.40 and 0.20 for predicting no change, though it beat that against devices"}}, "limits": "This is an ideal, clean and static contact to an undoped sheet, unlike a metal that is evaporated straight onto one. The free sheet's edges are moved rigidly, which leaves out the contact's screening of the gap and the mixing of their states. Barriers read from transistors can be far lower. Only pure Fe, Co and Ni have spin, and no charge density wave is looked for, though a contact's free top layer can relax into one. The sheet can shift one thin slab's work function by up to about 0.3 eV.", "caution": "Some of these results are doubtful; see the notes after them.", "definitions": "The electron barrier is the sheet's conduction edge less the Fermi level, and the hole barrier the Fermi level less its valence edge. The spacing is between the two facing planes of atoms. The work of separation parts the two without letting either relax.", "free_sheet": {"structure": "ZrSe₃ type", "lattice_A": [3.761, 5.448], "ionisation_energy_eV": 5.752, "electron_affinity_eV": 4.528}, "values": {"electron_barrier_eV": 0.124, "hole_barrier_eV": 1.1, "work_function_of_slab_underside_eV": 5.111, "vacuum_level_change_on_adding_sheet_eV": -0.221, "rigid_work_of_separation_J_per_m2": 2.195, "spacing_between_outer_planes_A": 2.25}, "cells": [{"contact_thickness": "5 planes", "contact_strains": [0.0103, 0.0067], "area_A2": 102.46, "weight": 0.5, "values": {"electron_barrier_eV": 0.128, "hole_barrier_eV": 1.096, "work_function_of_slab_underside_eV": 5.091, "vacuum_level_change_on_adding_sheet_eV": -0.198, "rigid_work_of_separation_J_per_m2": 2.226, "spacing_between_outer_planes_A": 2.236}, "largest_force_eV_per_A": 0.017, "structure_from_learned_potential": {"cell_A": [[0.0, 5.448, 0.0], [-18.805, 0.0, 0.0], [0.0, 0.0, 30.938]], "symbols": ["Zr", "Zr", "Se", "Se", "Se", "Se", "Se", "Se", "Zr", "Zr", "Se", "Se", "Se", "Se", "Se", "Se", "Zr", "Zr", "Se", "Se", "Se", "Se", "Se", "Se", "Zr", "Zr", "Se", "Se", "Se", "Se", "Se", "Se", "Zr", "Zr", "Se", "Se", "Se", "Se", "Se", "Se", "Ru", "Ru", "Ru", "Ru", "Ru", "Ru", "Ru", "Ru", "Ru", "Ru", "Ru", "Ru", "Ru", "Ru", "Ru", "Ru", "Ru", "Ru", "Ru", "Ru", "Ru", "Ru", "Ru", "Ru", "Ru", "Ru", "Ru", "Ru", "Ru", "Ru", "Ru", "Ru", "Ru", "Ru", "Ru", "Ru", "Ru", "Ru", "Ru", "Ru", "Ru", "Ru", "Ru", "Ru", "Ru", "Ru", "Ru", "Ru", "Ru", "Ru", "Ru", "Ru", "Ru", "Ru", "Ru", "Ru", "Ru", "Ru", "Ru", "Ru", "Ru", "Ru", "Ru", "Ru", "Ru", "Ru", "Ru", "Ru", "Ru", "Ru", "Ru", "Ru", "Ru", "Ru", "Ru", "Ru", "Ru", "Ru", "Ru", "Ru"], "positions_A": [[-18.342, 4.082, 22.319], [-16.444, 6.814, 19.331], [-18.311, 5.436, 17.813], [-16.443, 5.257, 23.938], [-18.313, 8.194, 17.815], [-16.443, 8.343, 23.921], [-18.353, 6.81, 21.283], [-16.444, 9.537, 20.363], [-14.544, 4.083, 22.317], [-12.697, 6.813, 19.268], [-14.581, 5.433, 17.806], [-12.608, 5.258, 23.874], [-14.582, 8.194, 17.807], [-12.611, 8.341, 23.857], [-14.532, 6.81, 21.278], [-12.687, 9.536, 20.273], [-10.777, 4.081, 22.185], [-8.971, 6.814, 19.074], [-10.916, 5.449, 17.51], [-8.855, 5.258, 23.733], [-10.917, 8.177, 17.51], [-8.859, 8.336, 23.717], [-10.75, 6.81, 21.136], [-8.968, 9.536, 20.088], [-7.036, 4.079, 22.046], [-5.108, 6.811, 19.061], [-7.045, 5.466, 17.566], [-5.218, 5.257, 23.733], [-7.045, 8.157, 17.566], [-5.218, 8.334, 23.715], [-7.033, 6.809, 20.999], [-5.101, 9.535, 20.074], [-3.302, 4.08, 22.182], [-1.382, 6.814, 19.275], [-3.143, 5.449, 17.471], [-1.473, 5.257, 23.876], [-3.144, 8.17, 17.471], [-1.471, 8.338, 23.856], [-3.337, 6.809, 21.131], [-1.396, 9.537, 20.271], [-16.442, 4.085, 15.358], [-16.44, 1.36, 15.369], [-14.127, 2.722, 15.388], [-11.758, 4.086, 15.396], [-14.127, 0.002, 15.387], [-11.739, 1.362, 15.461], [-9.425, 2.723, 15.397], [-7.036, 4.088, 15.431], [-9.425, 0.001, 15.397], [-7.023, 1.363, 15.47], [-4.677, 2.725, 15.398], [-2.326, 4.086, 15.401], [-4.677, -0.0, 15.399], [-2.334, 1.363, 15.48], [0.042, 2.725, 15.389], [0.042, 0.0, 15.388], [-14.888, 4.086, 13.344], [-14.888, 1.362, 13.344], [-12.537, 2.724, 13.344], [-10.186, 4.086, 13.344], [-12.537, 5.448, 13.344], [-10.186, 1.362, 13.344], [-7.836, 2.724, 13.344], [-5.485, 4.086, 13.344], [-7.836, 5.448, 13.344], [-5.485, 1.362, 13.344], [-3.134, 2.724, 13.344], [-0.784, 4.086, 13.344], [-3.134, 5.448, 13.344], [-0.784, 1.362, 13.344], [-17.238, 2.724, 13.344], [-17.238, 5.448, 13.344], [-16.455, 4.086, 11.198], [-16.455, 1.362, 11.198], [-14.104, 2.724, 11.198], [-11.753, 4.086, 11.198], [-14.104, 0.0, 11.198], [-11.753, 1.362, 11.198], [-9.403, 2.724, 11.198], [-7.052, 4.086, 11.198], [-9.403, 0.0, 11.198], [-7.052, 1.362, 11.198], [-4.701, 2.724, 11.198], [-2.351, 4.086, 11.198], [-4.701, 0.0, 11.198], [-2.351, 1.362, 11.198], [0.0, 2.724, 11.198], [0.0, 0.0, 11.198], [-14.888, 4.086, 9.049], [-14.888, 1.362, 9.049], [-12.537, 2.724, 9.049], [-10.186, 4.086, 9.049], [-12.537, 5.448, 9.049], [-10.186, 1.362, 9.049], [-7.836, 2.724, 9.049], [-5.485, 4.086, 9.049], [-7.836, 5.448, 9.049], [-5.485, 1.362, 9.049], [-3.134, 2.724, 9.049], [-0.784, 4.086, 9.049], [-3.134, 5.448, 9.049], [-0.784, 1.362, 9.049], [-17.238, 2.724, 9.049], [-17.238, 5.448, 9.049], [-16.455, 4.086, 7.0], [-16.455, 1.362, 7.0], [-14.104, 2.724, 7.0], [-11.753, 4.086, 7.0], [-14.104, 0.0, 7.0], [-11.753, 1.362, 7.0], [-9.403, 2.724, 7.0], [-7.052, 4.086, 7.0], [-9.403, 0.0, 7.0], [-7.052, 1.362, 7.0], [-4.701, 2.724, 7.0], [-2.351, 4.086, 7.0], [-4.701, 0.0, 7.0], [-2.351, 1.362, 7.0], [0.0, 2.724, 7.0], [0.0, 0.0, 7.0]]}, "structure_after_dft": {"cell_A": [[0.0, 5.448, 0.0], [-18.805, 0.0, 0.0], [0.0, 0.0, 30.938]], "symbols": ["Zr", "Zr", "Se", "Se", "Se", "Se", "Se", "Se", "Zr", "Zr", "Se", "Se", "Se", "Se", "Se", "Se", "Zr", "Zr", "Se", "Se", "Se", "Se", "Se", "Se", "Zr", "Zr", "Se", "Se", "Se", "Se", "Se", "Se", "Zr", "Zr", "Se", "Se", "Se", "Se", "Se", "Se", "Ru", "Ru", "Ru", "Ru", "Ru", "Ru", "Ru", "Ru", "Ru", "Ru", "Ru", "Ru", "Ru", "Ru", "Ru", "Ru", "Ru", "Ru", "Ru", "Ru", "Ru", "Ru", "Ru", "Ru", "Ru", "Ru", "Ru", "Ru", "Ru", "Ru", "Ru", "Ru", "Ru", "Ru", "Ru", "Ru", "Ru", "Ru", "Ru", "Ru", "Ru", "Ru", "Ru", "Ru", "Ru", "Ru", "Ru", "Ru", "Ru", "Ru", "Ru", "Ru", "Ru", "Ru", "Ru", "Ru", "Ru", "Ru", "Ru", "Ru", "Ru", "Ru", "Ru", "Ru", "Ru", "Ru", "Ru", "Ru", "Ru", "Ru", "Ru", "Ru", "Ru", "Ru", "Ru", "Ru", "Ru", "Ru", "Ru", "Ru"], "positions_A": [[-18.336, 4.084, 22.225], [-16.429, 6.81, 19.286], [-18.267, 5.424, 17.785], [-16.43, 5.261, 23.84], [-18.267, 8.196, 17.785], [-16.43, 8.351, 23.836], [-18.356, 6.808, 21.228], [-16.429, 9.533, 20.295], [-14.524, 4.084, 22.227], [-12.68, 6.81, 19.181], [-14.604, 5.423, 17.778], [-12.607, 5.269, 23.789], [-14.604, 8.197, 17.778], [-12.606, 8.346, 23.788], [-14.506, 6.809, 21.226], [-12.668, 9.534, 20.194], [-10.76, 4.085, 22.123], [-8.947, 6.81, 19.047], [-10.883, 5.431, 17.522], [-8.854, 5.278, 23.668], [-10.884, 8.19, 17.523], [-8.854, 8.34, 23.668], [-10.751, 6.809, 21.106], [-8.946, 9.534, 20.056], [-7.022, 4.085, 22.014], [-5.096, 6.809, 19.029], [-7.024, 5.463, 17.578], [-5.195, 5.275, 23.673], [-7.023, 8.157, 17.579], [-5.196, 8.341, 23.672], [-7.016, 6.809, 20.998], [-5.091, 9.533, 20.044], [-3.291, 4.084, 22.124], [-1.376, 6.81, 19.188], [-3.146, 5.44, 17.482], [-1.445, 5.266, 23.793], [-3.146, 8.179, 17.482], [-1.445, 8.346, 23.79], [-3.306, 6.808, 21.108], [-1.39, 9.533, 20.195], [-16.444, 4.086, 15.35], [-16.436, 1.362, 15.379], [-14.121, 2.725, 15.363], [-11.758, 4.086, 15.366], [-14.121, -0.0, 15.363], [-11.753, 1.362, 15.423], [-9.423, 2.725, 15.392], [-7.031, 4.086, 15.409], [-9.423, -0.001, 15.392], [-7.027, 1.362, 15.46], [-4.68, 2.726, 15.396], [-2.312, 4.086, 15.392], [-4.68, -0.002, 15.396], [-2.326, 1.362, 15.489], [0.033, 2.718, 15.364], [0.033, 0.007, 15.364], [-14.888, 4.086, 13.344], [-14.888, 1.362, 13.344], [-12.537, 2.724, 13.344], [-10.186, 4.086, 13.344], [-12.537, 5.448, 13.344], [-10.186, 1.362, 13.344], [-7.836, 2.724, 13.344], [-5.485, 4.086, 13.344], [-7.836, 5.448, 13.344], [-5.485, 1.362, 13.344], [-3.134, 2.724, 13.344], [-0.784, 4.086, 13.344], [-3.134, 5.448, 13.344], [-0.784, 1.362, 13.344], [-17.238, 2.724, 13.344], [-17.238, 5.448, 13.344], [-16.455, 4.086, 11.214], [-16.455, 1.362, 11.214], [-14.104, 2.724, 11.214], [-11.753, 4.086, 11.214], [-14.104, 0.0, 11.214], [-11.753, 1.362, 11.214], [-9.403, 2.724, 11.214], [-7.052, 4.086, 11.214], [-9.403, 0.0, 11.214], [-7.052, 1.362, 11.214], [-4.701, 2.724, 11.214], [-2.351, 4.086, 11.214], [-4.701, 0.0, 11.214], [-2.351, 1.362, 11.214], [0.0, 2.724, 11.214], [0.0, 0.0, 11.214], [-14.888, 4.086, 9.086], [-14.888, 1.362, 9.086], [-12.537, 2.724, 9.086], [-10.186, 4.086, 9.086], [-12.537, 5.448, 9.086], [-10.186, 1.362, 9.086], [-7.836, 2.724, 9.086], [-5.485, 4.086, 9.086], [-7.836, 5.448, 9.086], [-5.485, 1.362, 9.086], [-3.134, 2.724, 9.086], [-0.784, 4.086, 9.086], [-3.134, 5.448, 9.086], [-0.784, 1.362, 9.086], [-17.238, 2.724, 9.086], [-17.238, 5.448, 9.086], [-16.455, 4.086, 7.053], [-16.455, 1.362, 7.053], [-14.104, 2.724, 7.053], [-11.753, 4.086, 7.053], [-14.104, 0.0, 7.053], [-11.753, 1.362, 7.053], [-9.403, 2.724, 7.053], [-7.052, 4.086, 7.053], [-9.403, 0.0, 7.053], [-7.052, 1.362, 7.053], [-4.701, 2.724, 7.053], [-2.351, 4.086, 7.053], [-4.701, 0.0, 7.053], [-2.351, 1.362, 7.053], [0.0, 2.724, 7.053], [0.0, 0.0, 7.053]]}}, {"contact_thickness": "6 planes", "contact_strains": [0.0103, 0.0067], "area_A2": 102.46, "weight": 0.5, "values": {"electron_barrier_eV": 0.12, "hole_barrier_eV": 1.104, "work_function_of_slab_underside_eV": 5.131, "vacuum_level_change_on_adding_sheet_eV": -0.244, "rigid_work_of_separation_J_per_m2": 2.163, "spacing_between_outer_planes_A": 2.265}, "largest_force_eV_per_A": 0.023, "structure_from_learned_potential": {"cell_A": [[0.0, 5.448, 0.0], [-18.805, 0.0, 0.0], [0.0, 0.0, 33.069]], "symbols": ["Zr", "Zr", "Se", "Se", "Se", "Se", "Se", "Se", "Zr", "Zr", "Se", "Se", "Se", "Se", "Se", "Se", "Zr", "Zr", "Se", "Se", "Se", "Se", "Se", "Se", "Zr", "Zr", "Se", "Se", "Se", "Se", "Se", "Se", "Zr", "Zr", "Se", "Se", "Se", "Se", "Se", "Se", "Ru", "Ru", "Ru", "Ru", "Ru", "Ru", "Ru", "Ru", "Ru", "Ru", "Ru", "Ru", "Ru", "Ru", "Ru", "Ru", "Ru", "Ru", "Ru", "Ru", "Ru", "Ru", "Ru", "Ru", "Ru", "Ru", "Ru", "Ru", "Ru", "Ru", "Ru", "Ru", "Ru", "Ru", "Ru", "Ru", "Ru", "Ru", "Ru", "Ru", "Ru", "Ru", "Ru", "Ru", "Ru", "Ru", "Ru", "Ru", "Ru", "Ru", "Ru", "Ru", "Ru", "Ru", "Ru", "Ru", "Ru", "Ru", "Ru", "Ru", "Ru", "Ru", "Ru", "Ru", "Ru", "Ru", "Ru", "Ru", "Ru", "Ru", "Ru", "Ru", "Ru", "Ru", "Ru", "Ru", "Ru", "Ru", "Ru", "Ru", "Ru", "Ru", "Ru", "Ru", "Ru", "Ru", "Ru", "Ru", "Ru", "Ru", "Ru", "Ru", "Ru", "Ru", "Ru", "Ru"], "positions_A": [[-18.342, 4.082, 24.45], [-16.444, 6.813, 21.462], [-18.312, 5.435, 19.943], [-16.443, 5.257, 26.069], [-18.313, 8.194, 19.945], [-16.442, 8.344, 26.052], [-18.353, 6.81, 23.414], [-16.444, 9.537, 22.494], [-14.544, 4.083, 24.448], [-12.696, 6.812, 21.398], [-14.581, 5.432, 19.936], [-12.608, 5.259, 26.005], [-14.581, 8.193, 19.937], [-12.61, 8.341, 25.988], [-14.532, 6.81, 23.409], [-12.687, 9.535, 22.404], [-10.776, 4.081, 24.315], [-8.97, 6.813, 21.205], [-10.915, 5.449, 19.642], [-8.855, 5.258, 25.864], [-10.916, 8.177, 19.641], [-8.859, 8.337, 25.848], [-10.75, 6.81, 23.267], [-8.968, 9.535, 22.22], [-7.036, 4.079, 24.177], [-5.108, 6.81, 21.193], [-7.045, 5.465, 19.697], [-5.218, 5.257, 25.865], [-7.044, 8.156, 19.697], [-5.217, 8.334, 25.846], [-7.033, 6.809, 23.13], [-5.101, 9.535, 22.206], [-3.302, 4.08, 24.314], [-1.382, 6.814, 21.406], [-3.144, 5.449, 19.602], [-1.472, 5.257, 26.007], [-3.144, 8.169, 19.603], [-1.471, 8.338, 25.987], [-3.336, 6.809, 23.262], [-1.395, 9.536, 22.402], [-16.442, 4.085, 17.488], [-16.44, 1.36, 17.498], [-14.127, 2.722, 17.518], [-11.758, 4.086, 17.526], [-14.127, 0.002, 17.517], [-11.739, 1.362, 17.59], [-9.425, 2.723, 17.526], [-7.036, 4.088, 17.56], [-9.425, 0.001, 17.526], [-7.024, 1.363, 17.599], [-4.677, 2.726, 17.528], [-2.326, 4.087, 17.53], [-4.677, -0.0, 17.529], [-2.334, 1.362, 17.609], [0.042, 2.725, 17.519], [0.042, 0.0, 17.518], [-14.888, 4.086, 15.475], [-14.888, 1.362, 15.475], [-12.537, 2.724, 15.475], [-10.186, 4.086, 15.475], [-12.537, 5.448, 15.475], [-10.186, 1.362, 15.475], [-7.836, 2.724, 15.475], [-5.485, 4.086, 15.475], [-7.836, 5.448, 15.475], [-5.485, 1.362, 15.475], [-3.134, 2.724, 15.475], [-0.784, 4.086, 15.475], [-3.134, 5.448, 15.475], [-0.784, 1.362, 15.475], [-17.238, 2.724, 15.475], [-17.238, 5.448, 15.475], [-16.455, 4.086, 13.32], [-16.455, 1.362, 13.32], [-14.104, 2.724, 13.32], [-11.753, 4.086, 13.32], [-14.104, 0.0, 13.32], [-11.753, 1.362, 13.32], [-9.403, 2.724, 13.32], [-7.052, 4.086, 13.32], [-9.403, 0.0, 13.32], [-7.052, 1.362, 13.32], [-4.701, 2.724, 13.32], [-2.351, 4.086, 13.32], [-4.701, 0.0, 13.32], [-2.351, 1.362, 13.32], [0.0, 2.724, 13.32], [0.0, 0.0, 13.32], [-14.888, 4.086, 11.204], [-14.888, 1.362, 11.204], [-12.537, 2.724, 11.204], [-10.186, 4.086, 11.204], [-12.537, 5.448, 11.204], [-10.186, 1.362, 11.204], [-7.836, 2.724, 11.204], [-5.485, 4.086, 11.204], [-7.836, 5.448, 11.204], [-5.485, 1.362, 11.204], [-3.134, 2.724, 11.204], [-0.784, 4.086, 11.204], [-3.134, 5.448, 11.204], [-0.784, 1.362, 11.204], [-17.238, 2.724, 11.204], [-17.238, 5.448, 11.204], [-16.455, 4.086, 9.048], [-16.455, 1.362, 9.048], [-14.104, 2.724, 9.048], [-11.753, 4.086, 9.048], [-14.104, 0.0, 9.048], [-11.753, 1.362, 9.048], [-9.403, 2.724, 9.048], [-7.052, 4.086, 9.048], [-9.403, 0.0, 9.048], [-7.052, 1.362, 9.048], [-4.701, 2.724, 9.048], [-2.351, 4.086, 9.048], [-4.701, 0.0, 9.048], [-2.351, 1.362, 9.048], [0.0, 2.724, 9.048], [0.0, 0.0, 9.048], [-14.888, 4.086, 7.0], [-14.888, 1.362, 7.0], [-12.537, 2.724, 7.0], [-10.186, 4.086, 7.0], [-12.537, 5.448, 7.0], [-10.186, 1.362, 7.0], [-7.836, 2.724, 7.0], [-5.485, 4.086, 7.0], [-7.836, 5.448, 7.0], [-5.485, 1.362, 7.0], [-3.134, 2.724, 7.0], [-0.784, 4.086, 7.0], [-3.134, 5.448, 7.0], [-0.784, 1.362, 7.0], [-17.238, 2.724, 7.0], [-17.238, 5.448, 7.0]]}, "structure_after_dft": {"cell_A": [[0.0, 5.448, 0.0], [-18.805, 0.0, 0.0], [0.0, 0.0, 33.069]], "symbols": ["Zr", "Zr", "Se", "Se", "Se", "Se", "Se", "Se", "Zr", "Zr", "Se", "Se", "Se", "Se", "Se", "Se", "Zr", "Zr", "Se", "Se", "Se", "Se", "Se", "Se", "Zr", "Zr", "Se", "Se", "Se", "Se", "Se", "Se", "Zr", "Zr", "Se", "Se", "Se", "Se", "Se", "Se", "Ru", "Ru", "Ru", "Ru", "Ru", "Ru", "Ru", "Ru", "Ru", "Ru", "Ru", "Ru", "Ru", "Ru", "Ru", "Ru", "Ru", "Ru", "Ru", "Ru", "Ru", "Ru", "Ru", "Ru", "Ru", "Ru", "Ru", "Ru", "Ru", "Ru", "Ru", "Ru", "Ru", "Ru", "Ru", "Ru", "Ru", "Ru", "Ru", "Ru", "Ru", "Ru", "Ru", "Ru", "Ru", "Ru", "Ru", "Ru", "Ru", "Ru", "Ru", "Ru", "Ru", "Ru", "Ru", "Ru", "Ru", "Ru", "Ru", "Ru", "Ru", "Ru", "Ru", "Ru", "Ru", "Ru", "Ru", "Ru", "Ru", "Ru", "Ru", "Ru", "Ru", "Ru", "Ru", "Ru", "Ru", "Ru", "Ru", "Ru", "Ru", "Ru", "Ru", "Ru", "Ru", "Ru", "Ru", "Ru", "Ru", "Ru", "Ru", "Ru", "Ru", "Ru", "Ru", "Ru"], "positions_A": [[-18.314, 4.085, 24.344], [-16.408, 6.81, 21.404], [-18.246, 5.424, 19.902], [-16.412, 5.263, 25.964], [-18.247, 8.196, 19.902], [-16.412, 8.354, 25.962], [-18.332, 6.81, 23.346], [-16.404, 9.534, 22.415], [-14.502, 4.085, 24.357], [-12.649, 6.81, 21.33], [-14.556, 5.425, 19.91], [-12.593, 5.271, 25.93], [-14.556, 8.195, 19.91], [-12.593, 8.348, 25.93], [-14.489, 6.81, 23.355], [-12.636, 9.534, 22.339], [-10.736, 4.085, 24.277], [-8.906, 6.81, 21.222], [-10.834, 5.431, 19.674], [-8.834, 5.278, 25.831], [-10.834, 8.19, 19.674], [-8.834, 8.341, 25.831], [-10.727, 6.81, 23.259], [-8.912, 9.534, 22.22], [-6.996, 4.085, 24.179], [-5.08, 6.81, 21.183], [-7.007, 5.462, 19.716], [-5.159, 5.274, 25.829], [-7.007, 8.158, 19.717], [-5.16, 8.344, 25.828], [-6.987, 6.81, 23.164], [-5.08, 9.534, 22.198], [-3.265, 4.085, 24.26], [-1.357, 6.81, 21.304], [-3.157, 5.437, 19.618], [-1.414, 5.268, 25.92], [-3.157, 8.183, 19.618], [-1.414, 8.35, 25.92], [-3.276, 6.81, 23.244], [-1.372, 9.534, 22.317], [-16.45, 4.086, 17.459], [-16.443, 1.362, 17.484], [-14.13, 2.723, 17.476], [-11.76, 4.086, 17.475], [-14.13, 0.001, 17.476], [-11.752, 1.362, 17.516], [-9.436, 2.726, 17.489], [-7.034, 4.086, 17.52], [-9.436, -0.002, 17.489], [-7.036, 1.362, 17.569], [-4.684, 2.724, 17.499], [-2.324, 4.086, 17.501], [-4.684, -0.0, 17.498], [-2.338, 1.362, 17.578], [0.026, 2.718, 17.476], [0.026, 0.006, 17.476], [-14.888, 4.086, 15.465], [-14.888, 1.362, 15.465], [-12.537, 2.724, 15.465], [-10.186, 4.086, 15.465], [-12.537, 5.448, 15.465], [-10.186, 1.362, 15.465], [-7.836, 2.724, 15.465], [-5.485, 4.086, 15.465], [-7.836, 5.448, 15.465], [-5.485, 1.362, 15.465], [-3.134, 2.724, 15.465], [-0.784, 4.086, 15.465], [-3.134, 5.448, 15.465], [-0.784, 1.362, 15.465], [-17.238, 2.724, 15.465], [-17.238, 5.448, 15.465], [-16.455, 4.086, 13.339], [-16.455, 1.362, 13.339], [-14.104, 2.724, 13.339], [-11.753, 4.086, 13.339], [-14.104, 0.0, 13.339], [-11.753, 1.362, 13.339], [-9.403, 2.724, 13.339], [-7.052, 4.086, 13.339], [-9.403, 0.0, 13.339], [-7.052, 1.362, 13.339], [-4.701, 2.724, 13.339], [-2.351, 4.086, 13.339], [-4.701, 0.0, 13.339], [-2.351, 1.362, 13.339], [0.0, 2.724, 13.339], [0.0, 0.0, 13.339], [-14.888, 4.086, 11.204], [-14.888, 1.362, 11.204], [-12.537, 2.724, 11.204], [-10.186, 4.086, 11.204], [-12.537, 5.448, 11.204], [-10.186, 1.362, 11.204], [-7.836, 2.724, 11.204], [-5.485, 4.086, 11.204], [-7.836, 5.448, 11.204], [-5.485, 1.362, 11.204], [-3.134, 2.724, 11.204], [-0.784, 4.086, 11.204], [-3.134, 5.448, 11.204], [-0.784, 1.362, 11.204], [-17.238, 2.724, 11.204], [-17.238, 5.448, 11.204], [-16.455, 4.086, 9.083], [-16.455, 1.362, 9.083], [-14.104, 2.724, 9.083], [-11.753, 4.086, 9.083], [-14.104, 0.0, 9.083], [-11.753, 1.362, 9.083], [-9.403, 2.724, 9.083], [-7.052, 4.086, 9.083], [-9.403, 0.0, 9.083], [-7.052, 1.362, 9.083], [-4.701, 2.724, 9.083], [-2.351, 4.086, 9.083], [-4.701, 0.0, 9.083], [-2.351, 1.362, 9.083], [0.0, 2.724, 9.083], [0.0, 0.0, 9.083], [-14.888, 4.086, 7.054], [-14.888, 1.362, 7.054], [-12.537, 2.724, 7.054], [-10.186, 4.086, 7.054], [-12.537, 5.448, 7.054], [-10.186, 1.362, 7.054], [-7.836, 2.724, 7.054], [-5.485, 4.086, 7.054], [-7.836, 5.448, 7.054], [-5.485, 1.362, 7.054], [-3.134, 2.724, 7.054], [-0.784, 4.086, 7.054], [-3.134, 5.448, 7.054], [-0.784, 1.362, 7.054], [-17.238, 2.724, 7.054], [-17.238, 5.448, 7.054]]}}], "notes_on_the_results": {"notes": ["in the slab's own method the sheet's conduction edge lies at −0.14 eV from the Fermi level, so with 0.1 eV of smearing electrons enter that band and hold the Fermi level there; the electron barrier uses HSE06's edge with its spin–orbit shift, which lies at +0.26 eV from that one", "a bond in the sheet has changed by over 10%, so the barriers only say where the free sheet's edges would lie"]}, "run_times": ["starting structure from the learned potential PET-MAD, 2 runs (120 to 136 atoms): 136 to 144 s each on 16 vCPUs (AMD EPYC).", "r²SCAN+rVV10 relaxation in our DFT code, 2 runs (120 to 136 atoms): 954 to 1,210 s each on 60 vCPUs (AMD EPYC, Intel Xeon).", "r²SCAN+rVV10 single point in our DFT code, 2 runs (120 to 136 atoms): 205 to 330 s each on 60 vCPUs (AMD EPYC, Intel Xeon).", "r²SCAN+rVV10 single points on the whole and its two parts in our DFT code, 2 runs (120 to 136 atoms): 323 to 346 s each on 60 vCPUs (AMD EPYC, Intel Xeon)."]}